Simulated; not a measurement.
{"series": "Ions by the loss of X from Zn(NHtBu)X, in the gas", "what_changes": "the ligand X", "about": "These values are gathered from the members' own records, and the series may have further members that aren't given here. A pair of members is compared in the methods that have both. The methods disagree on it if two put it in opposite orders, each by more than any stated margin, and it's otherwise too close to tell if one is within that margin. Signs are counted likewise. A percentage is null where the mean size is within the margin. Agreement between methods doesn't show that they're right.", "quantities": [{"quantity": "the threshold at 0 K of dissociative attachment, with the electron on what is lost, in eV", "methods_and_checks": ["A threshold is the least energy that an electron has to bring for the parts at rest, with no barrier or resonance calculated, and a negative one means that the step gives out energy. Single points in PySCF, in a triple-zeta basis with diffuse functions (quadruple zeta for CCSD(T)), on ωB97X-D3(BJ) structures, with a shared spin–orbit shift and, unless the value is vertical, zero-point energy. A member may never have been made. Each ion has the lowest form that any start reached. Other isomers weren't searched for, and may lie lower. Thresholds of attachment aren't checked against measurements."], "members": [{"member": "e⁻ + ZnH(NHtBu) → Zn(NHtBu) + H⁻ (X = H)", "ωB97M-V": 2.77, "PBE0-D3(BJ)": 2.76, "r²SCAN-D4": 2.72, "B2GP-PLYP-D3(BJ)": 2.89, "CCSD(T)": 2.79}, {"member": "e⁻ + ZnMe(NHtBu) → Zn(NHtBu) + CH3⁻ (X = Me)", "ωB97M-V": 3.24, "PBE0-D3(BJ)": 3.22, "r²SCAN-D4": 3.14, "B2GP-PLYP-D3(BJ)": 3.22}, {"member": "e⁻ + ZnEt(NHtBu) → Zn(NHtBu) + C2H5⁻ (X = Et)", "ωB97M-V": 3.26, "PBE0-D3(BJ)": 3.25, "r²SCAN-D4": 3.17, "B2GP-PLYP-D3(BJ)": 3.27}, {"member": "e⁻ + Zn(NHtBu)2 → Zn(NHtBu) + NHtBu⁻ (X = NHtBu, tert-butylamido)", "ωB97M-V": 2.7, "PBE0-D3(BJ)": 2.65, "r²SCAN-D4": 2.56, "B2GP-PLYP-D3(BJ)": 2.7}], "agreement": {"margin": 0.05, "all methods": {"on_each_member's_sign": {"agree": 4, "disagree": 0}, "on_each_pair's_order": {"agree": 5, "disagree": 0, "too_close_to_tell": 1}}, "PBE0-D3(BJ) against ωB97M-V": {"on_each_member's_sign": {"agree": 4, "disagree": 0}, "on_each_pair's_order": {"agree": 5, "disagree": 0, "too_close_to_tell": 1}, "mean_difference": -0.0225, "mean_absolute_difference_as_percent_of_the_mean_size": 0.8, "mean_absolute_difference_in_changes_between_members_as_percent_of_their_mean_size": 6.0}, "r²SCAN-D4 against ωB97M-V": {"on_each_member's_sign": {"agree": 4, "disagree": 0}, "on_each_pair's_order": {"agree": 5, "disagree": 0, "too_close_to_tell": 1}, "mean_difference": -0.095, "mean_absolute_difference_as_percent_of_the_mean_size": 3.2, "mean_absolute_difference_in_changes_between_members_as_percent_of_their_mean_size": 13.0}, "B2GP-PLYP-D3(BJ) against ωB97M-V": {"on_each_member's_sign": {"agree": 4, "disagree": 0}, "on_each_pair's_order": {"agree": 5, "disagree": 0, "too_close_to_tell": 1}, "mean_difference": 0.0275, "mean_absolute_difference_as_percent_of_the_mean_size": 1.3, "mean_absolute_difference_in_changes_between_members_as_percent_of_their_mean_size": 20.0}}}, {"quantity": "the threshold at 0 K of dissociative ionisation, in eV", "methods_and_checks": ["A threshold is the least energy that an electron has to bring for the parts at rest, with no barrier or resonance calculated, and a negative one means that the step gives out energy. Single points in PySCF, in a triple-zeta basis with diffuse functions (quadruple zeta for CCSD(T)), on ωB97X-D3(BJ) structures, with a shared spin–orbit shift and, unless the value is vertical, zero-point energy. A member may never have been made. Each ion has the lowest form that any start reached. Other isomers weren't searched for, and may lie lower. The check that follows covers only the members that are marked as within it. On 16 measured thresholds of dissociative ionisation (of halomethanes, three hydrides and three carbonyls), ωB97M-V is off by a mean of 0.25 eV (2.1%), which passes the limit of 3% that was set beforehand, as do its trends."], "members": [{"member": "e⁻ + ZnH(NHtBu) → Zn(NHtBu)⁺ + H + 2 e⁻ (X = H)", "note": "In ωB97M-V the form found of Zn(NHtBu)⁺ lies 1.75 eV above Zn and NHtBu⁺ (rearranged), so it's at best metastable, and a loose complex of those would be lower.", "ωB97M-V": 10.92, "PBE0-D3(BJ)": 10.67, "r²SCAN-D4": 10.78, "B2GP-PLYP-D3(BJ)": 10.71, "CCSD(T)": 10.81}, {"member": "e⁻ + ZnMe(NHtBu) → Zn(NHtBu)⁺ + CH3 + 2 e⁻ (X = Me)", "note": "In ωB97M-V the form found of Zn(NHtBu)⁺ lies 1.75 eV above Zn and NHtBu⁺ (rearranged), so it's at best metastable, and a loose complex of those would be lower.", "ωB97M-V": 10.68, "PBE0-D3(BJ)": 10.47, "r²SCAN-D4": 10.4, "B2GP-PLYP-D3(BJ)": 10.48}, {"member": "e⁻ + ZnEt(NHtBu) → Zn(NHtBu)⁺ + C2H5 + 2 e⁻ (X = Et)", "note": "In ωB97M-V the form found of Zn(NHtBu)⁺ lies 1.75 eV above Zn and NHtBu⁺ (rearranged), so it's at best metastable, and a loose complex of those would be lower.", "ωB97M-V": 10.4, "PBE0-D3(BJ)": 10.18, "r²SCAN-D4": 10.12, "B2GP-PLYP-D3(BJ)": 10.24}, {"member": "e⁻ + Zn(NHtBu)2 → Zn(NHtBu)⁺ + NHtBu + 2 e⁻ (X = NHtBu, tert-butylamido)", "note": "In ωB97M-V the form found of Zn(NHtBu)⁺ lies 1.75 eV above Zn and NHtBu⁺ (rearranged), so it's at best metastable, and a loose complex of those would be lower.", "ωB97M-V": 10.83, "PBE0-D3(BJ)": 10.58, "r²SCAN-D4": 10.57, "B2GP-PLYP-D3(BJ)": 10.74}], "agreement": {"margin": 0.05, "all methods": {"on_each_member's_sign": {"agree": 4, "disagree": 0}, "on_each_pair's_order": {"agree": 5, "disagree": 0, "too_close_to_tell": 1}}, "PBE0-D3(BJ) against ωB97M-V": {"on_each_member's_sign": {"agree": 4, "disagree": 0}, "on_each_pair's_order": {"agree": 6, "disagree": 0}, "mean_difference": -0.232, "mean_absolute_difference_as_percent_of_the_mean_size": 2.2, "mean_absolute_difference_in_changes_between_members_as_percent_of_their_mean_size": 8.8}, "r²SCAN-D4 against ωB97M-V": {"on_each_member's_sign": {"agree": 4, "disagree": 0}, "on_each_pair's_order": {"agree": 6, "disagree": 0}, "mean_difference": -0.24, "mean_absolute_difference_as_percent_of_the_mean_size": 2.2, "mean_absolute_difference_in_changes_between_members_as_percent_of_their_mean_size": 25.7}, "B2GP-PLYP-D3(BJ) against ωB97M-V": {"on_each_member's_sign": {"agree": 4, "disagree": 0}, "on_each_pair's_order": {"agree": 5, "disagree": 0, "too_close_to_tell": 1}, "mean_difference": -0.165, "mean_absolute_difference_as_percent_of_the_mean_size": 1.5, "mean_absolute_difference_in_changes_between_members_as_percent_of_their_mean_size": 23.4}}}, {"quantity": "the threshold at 0 K of dissociative attachment, with the electron on what remains, in eV", "methods_and_checks": ["A threshold is the least energy that an electron has to bring for the parts at rest, with no barrier or resonance calculated, and a negative one means that the step gives out energy. Single points in PySCF, in a triple-zeta basis with diffuse functions (quadruple zeta for CCSD(T)), on ωB97X-D3(BJ) structures, with a shared spin–orbit shift and, unless the value is vertical, zero-point energy. A member may never have been made. Each ion has the lowest form that any start reached. Other isomers weren't searched for, and may lie lower. Thresholds of attachment aren't checked against measurements."], "members": [{"member": "e⁻ + ZnH(NHtBu) → Zn(NHtBu)⁻ + H (X = H)", "ωB97M-V": 2.23, "PBE0-D3(BJ)": 2.14, "r²SCAN-D4": 2.19, "B2GP-PLYP-D3(BJ)": 2.16, "CCSD(T)": 2.19}, {"member": "e⁻ + ZnMe(NHtBu) → Zn(NHtBu)⁻ + CH3 (X = Me)", "ωB97M-V": 1.99, "PBE0-D3(BJ)": 1.94, "r²SCAN-D4": 1.81, "B2GP-PLYP-D3(BJ)": 1.94}, {"member": "e⁻ + ZnEt(NHtBu) → Zn(NHtBu)⁻ + C2H5 (X = Et)", "ωB97M-V": 1.71, "PBE0-D3(BJ)": 1.65, "r²SCAN-D4": 1.52, "B2GP-PLYP-D3(BJ)": 1.69}, {"member": "e⁻ + Zn(NHtBu)2 → Zn(NHtBu)⁻ + NHtBu (X = NHtBu, tert-butylamido)", "ωB97M-V": 2.13, "PBE0-D3(BJ)": 2.05, "r²SCAN-D4": 1.98, "B2GP-PLYP-D3(BJ)": 2.19}], "agreement": {"margin": 0.05, "all methods": {"on_each_member's_sign": {"agree": 4, "disagree": 0}, "on_each_pair's_order": {"agree": 5, "disagree": 0, "too_close_to_tell": 1}}, "PBE0-D3(BJ) against ωB97M-V": {"on_each_member's_sign": {"agree": 4, "disagree": 0}, "on_each_pair's_order": {"agree": 6, "disagree": 0}, "mean_difference": -0.07, "mean_absolute_difference_as_percent_of_the_mean_size": 3.5, "mean_absolute_difference_in_changes_between_members_as_percent_of_their_mean_size": 8.2}, "r²SCAN-D4 against ωB97M-V": {"on_each_member's_sign": {"agree": 4, "disagree": 0}, "on_each_pair's_order": {"agree": 6, "disagree": 0}, "mean_difference": -0.14, "mean_absolute_difference_as_percent_of_the_mean_size": 6.9, "mean_absolute_difference_in_changes_between_members_as_percent_of_their_mean_size": 28.2}, "B2GP-PLYP-D3(BJ) against ωB97M-V": {"on_each_member's_sign": {"agree": 4, "disagree": 0}, "on_each_pair's_order": {"agree": 5, "disagree": 0, "too_close_to_tell": 1}, "mean_difference": -0.02, "mean_absolute_difference_as_percent_of_the_mean_size": 2.5, "mean_absolute_difference_in_changes_between_members_as_percent_of_their_mean_size": 24.7}}}]}